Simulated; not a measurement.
{"formula": "NaAc2InTe4", "space_group": "P2/m", "property": "band gap", "method": {"name": "HSE06, without phonons or spin–orbit coupling, but for the values that name the coupling", "program": "dft", "known_error": "In our tests on 150 semiconductors to which it gave 1 to 4 eV, HSE06 missed the measured gap by 0.3 eV on average, and was up to about 1 eV too narrow in ionic ones."}, "notes": ["The change that spin–orbit coupling makes to the gap is from HSE06 made self-consistent with it.", "Coordinates of k are in the reciprocal axes of the conventional cell."], "structure": {"cell": {"a": 8.247, "b": 4.756, "c": 8.214, "beta": 109.59}, "sites": [["Na", "1a", 0, 0, 0], ["In", "1e", 0.5, 0.5, 0], ["Ac", "1f", 0, 0.5, 0.5], ["Ac", "1g", 0.5, 0, 0.5], ["Te", "2m", 0.2463, 0, 0.7425], ["Te", "2n", 0.2498, 0.5, 0.2548]], "relaxed_in": "r²SCAN+rVV10", "starting_structure": "a calculated one from the Alexandria database"}, "values": {"band_gap_eV": 1.09, "gap_type": "indirect", "valence_top_at": "zone-boundary point k = (0, 0, 0.5)", "conduction_bottom_at": "zone-boundary point k = (0.5, 0.5, −0.5)", "least_direct_gap_eV": 1.53, "least_direct_gap_at": "zone-boundary point k = (0, 0, 0.5)", "band_gap_with_spin_orbit_eV": 1.05, "least_direct_gap_with_spin_orbit_eV": 1.49}, "ground_state": {"method": "r²SCAN+rVV10", "program": "dft", "energy_above_hull_meV_per_atom": 67, "band_gap_eV": 0.83, "band_gap_with_spin_orbit_eV": 0.81, "magnetic_order": "none"}, "run_times": {"this_property": ["HSE06 single point with band energies (8 atoms, 54 k-points, bands at 5 k-points): 30 s on 32 vCPUs (Intel Xeon).", "HSE06 single point (8 atoms, 12 k-points): 21 s on 16 vCPUs (Intel Xeon).", "HSE06+SOC single point (8 atoms, 12 k-points): 4.0 min on 32 vCPUs (Intel Xeon).", "Together these used 2.5 vCPU-hours."]}}